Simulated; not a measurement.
{"formula": "Fe3C", "space_group": "Pnma", "property": "the elastic constants, and the bulk, shear and Young's moduli, in HSE06+D3", "method": {"name": "small strains in HSE06, starting from the crystal as relaxed in HSE06+D3", "program": "dft", "run_in": "HSE06+D3", "as_run": ["There are no reliable elastic constants in HSE06+D3. By its stresses some strain costs next to nothing, or lowers the energy. That shows little in a magnet with next to no gap, since in our tests this calculation made 3 of 14 such crystals seem unstable, bcc Fe and fcc Ni among them."], "in_general": "The crystal is relaxed in HSE06, with D3 dispersion if its ground state is in HSE06+D3 or has layers, chains or molecules, and strained slightly along each independent direction, in its magnetic order. Each cell's atoms are relaxed on a coarse k-mesh, and r²SCAN's change of stress on a fine one corrects for that, except in magnetic, correlated or nearly gapless insulators. The moduli are Hill's means at 0 K. The DFT code relaxes the crystal and each strained cell's atoms, and gives the stresses. Our own scripts combine them and fit the constants."}, "caution": "Some of these results are doubtful; see the notes after them.", "structure": {"cell": {"a": 5.23, "b": 6.392, "c": 4.699}, "sites": [["Fe", "4c", 0.0393, 0.25, 0.1695], ["Fe", "8d", 0.1791, 0.0606, 0.6551], ["C", "4c", 0.3664, 0.25, 0.945]], "relaxed_in": "HSE06+D3", "starting_structure": "a measured one from the Crystallography Open Database"}, "values": {"bulk_modulus_in_HSE06+D3_in_GPa": null, "shear_modulus_in_HSE06+D3_in_GPa": null, "Young's_modulus_in_HSE06+D3_in_GPa": null}, "notes_on_the_results": {"notes": ["There are no reliable elastic constants in HSE06+D3. By its stresses some strain costs next to nothing, or lowers the energy. That shows little in a magnet with next to no gap, since in our tests this calculation made 3 of 14 such crystals seem unstable, bcc Fe and fcc Ni among them.", "A linear fit to the stresses all the same gives, in GPa, C₁₁ = 291, C₁₂ = 116, C₁₃ = 88.1, C₂₂ = 386, C₂₃ = 87.7, C₃₃ = 275, C₄₄ = −27.7, C₅₅ = 91.8, C₆₆ = 75.3 (atoms relaxed under strains of about 2%, x along a and y in the plane of a and b). By those the crystal would be mechanically unstable. These numbers may be far off, and don't count as results."]}, "run_times": {"this_calculation": ["r²SCAN+rVV10 relaxation in a fixed cell for the elastic constants, 7 runs (16 atoms, 1,188 k-points, spin-polarised): from 4.5 min to 9.9 min (both of those: 6 steps) on 16 vCPUs (AMD EPYC), summing to 54 min.", "HSE06+D3 relaxation in a fixed cell for the elastic constants, 7 runs (16 atoms, 36 k-points, spin-polarised): from 9.1 min (6 steps) to 23 min (8 steps) on 16 vCPUs, summing to 98 min.", "r²SCAN+rVV10 single point for the elastic constants, 13 runs (16 atoms, spin-polarised): from 27 s (36 k-points) to 44 s (54 k-points) on 4 vCPUs (AMD EPYC), summing to 7.8 min.", "r²SCAN+rVV10 single point for the elastic constants, 7 runs (16 atoms, 1,188 k-points, spin-polarised): 89 s to 4.3 min each on 16 vCPUs, summing to 18 min.", "HSE06+D3 single point for the elastic constants, 6 runs (16 atoms, 54 k-points, spin-polarised): 2.4 to 5.4 min each on 16 vCPUs, summing to 22 min.", "Together these used 52 vCPU-hours."]}}